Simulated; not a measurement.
{"formula": "MnGeOSe", "space_group": "P4/nmm", "property": "magnetic ordering temperature, exchange couplings and magnons", "method": {"name": "r²SCAN+rVV10 fit to collinear orders' energies, with a classical Monte Carlo", "program": "The DFT code and UppASD 6.0.2", "known_error": "On insulators in our tests, it came within a quarter of the measured ordering temperature for 8 of 17, and was mostly too high."}, "notes": ["These values belong to the calculated collinear order, which may well not be the real one, and another order would have others.", "The couplings are from the energies of collinear orders, with the relaxed crystal held. 15 runs were made, in cells of up to 32 atoms. The k-meshes have 32 to 96 points. The order's distortion, which is averaged out of the structure, is left out of these runs too. It lowers the calculated order, so the model can understate that order's stability and its ordering temperature.", "The model leaves out anisotropy, which can hold a collinear order against a small gain.", "The Curie–Weiss temperature is much rougher than an ordering temperature, and can have the wrong sign where couplings compete.", "A coupling's neighbours are the number of such pairs that an atom of its first site has, on average.", "With the same couplings, quantum spins S would have mean-field and Curie–Weiss temperatures (S + 1)/S times as large as these classical ones.", "For Cr, Mn, Fe and Ni, r²SCAN's couplings are about 1.2 to 2.2 times too strong (judging by Alaei et al., arXiv:2504.15764). Classical spins order too low, which partly hides that in the temperature.", "The remaining notes are on the crystal's structure and ground state.", "Without a U, the gap in r²SCAN+rVV10 of a compound with moments on an open d shell can be several times too narrow.", "r²SCAN+rVV10 can choose the wrong magnetic order, or give one to a crystal that really has none."], "caution": "Some of these results are doubtful; see the notes after them.", "values": {"neel_temperature_K": null, "mean_field_temperature_K": null, "curie_weiss_temperature_K": -350, "model_keeps_the_order": false, "magnon_bandwidth_meV": null, "mean_spins_with_what_they_induce_μB": {"Mn": 5.0}, "chief_couplings": [{"pair": "Mn–Mn", "distance_Å": 3.93, "neighbours": 4, "spins": "half opposed", "J_meV": -3.8}, {"pair": "Mn–Mn", "distance_Å": 5.07, "neighbours": 4, "spins": "opposed", "J_meV": -14.2}, {"pair": "Mn–Mn", "distance_Å": 6.56, "neighbours": 2, "spins": "parallel", "J_meV": -4.7}, {"pair": "Mn–Mn", "distance_Å": 7.17, "neighbours": 4, "spins": "parallel", "J_meV": -2.3}]}, "structure": {"origin_choice": 2, "cell": {"a": 5.068, "c": 6.563}, "sites": [["Mn", "2c", 0.25, 0.25, 0.1238], ["Ge", "2c", 0.25, 0.25, 0.6788], ["O", "2c", 0.25, 0.25, 0.4208], ["Se", "2a", 0.75, 0.25, 0]], "relaxed_in": "r²SCAN+rVV10", "starting_structure": "a calculated one from the Open Quantum Materials Database"}, "ground_state": {"method": "r²SCAN+rVV10", "program": "dft", "energy_above_hull_meV_per_atom": 444, "magnetic_order": "antiferromagnetic"}, "notes_on_the_results": {"notes": ["They are fitted to E = −Σ J e·e over pairs of unit vectors, so a positive J favours parallel spins. There are 5 couplings, out to 7.2 Å, which take in those of longer bonds. Of the couplings, 1 is too small to tell from none, and taken as none. The fit misses the energies by 4.4 meV per spin, where those energies span 75 meV per spin. So large a misfit could hide weak couplings that matter, so the results are rough.", "All of one atom's couplings add up to: Mn +38.1 meV. In such a sum each counts as positive where it favours this order. In the model, parallel spins lie 64 meV per spin above this order, with the structure held.", "Cooled in UppASD, the model ends in a spiral or canted state, 9.5 meV per spin below this order. That gain is 33.2% of the cooled state's energy. In that state the Mn–Mn pairs at 3.93 Å that are opposed in this order have a mean cosine of +0.46, and the Mn–Mn pairs at 6.56 Å that are parallel in this order have a mean cosine of −1.00.", "In a classical Monte Carlo (UppASD) the cooled state orders at 140 K, against 220 K in mean field. Since that state isn't the collinear order that was calculated, neither of its temperatures is given as a value.", "The remaining notes are on the crystal's structure and ground state.", "Another structure of this formula, one from OQMD in space group Pca2_1, lies 267 meV per atom below the crystal.", "In its magnetic order, a distortion strains the crystal by up to 0.2%, which is averaged out in the structure that is given."]}, "run_times": {"this_property": ["r²SCAN+rVV10 single point, 9 runs (spin-polarised): from 12 s (8 atoms, 96 k-points) to 24 s (16 atoms, 75 k-points) on 4 vCPUs (AMD EPYC), summing to 3.1 min.", "r²SCAN+rVV10 single point, 6 runs (spin-polarised): from 8 s (16 atoms, 48 k-points) to 18 s (32 atoms, 32 k-points) on 16 vCPUs (AMD EPYC), summing to 70 s.", "UppASD, classical Heisenberg Monte Carlo temperature scan with the model's ground state (4 spins and 28 couplings per cell, supercells of some thousands of spins): 33 s on 16 vCPUs (AMD EPYC).", "Together these used 40 vCPU-minutes."]}}